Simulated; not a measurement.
{"formula": "Ag2AuTe2", "space_group": "C2/m", "property": "electric field gradients and quadrupole couplings", "method": {"name": "r²SCAN+rVV10", "program": "dft", "known_error": "These runs use's own PAW data, which differ from the ground state's."}, "notes": ["The gradients are for atoms at rest. Vzz is the tensor's principal value of largest size. A coupling is the size of eQVzz/h, for the isotope's tabulated quadrupole moment Q (Stone, IAEA, INDC(NDS)-0833, 2021).", "Spin–orbit coupling is left out, which can move the gradients at and beside Au and Te. In our tests it moved some heavy elements' by next to nothing, and Bi's in Bi₂Se₃ by over half."], "caution": "Some of these results are doubtful; see the notes after them.", "structure": {"cell": {"a": 8.827, "b": 3.909, "c": 7.783, "beta": 116.44}, "sites": [["Ag", "4i", 0.1754, 0, 0.5772], ["Au", "2a", 0, 0, 0], ["Te", "4i", 0.5258, 0, 0.7686]], "relaxed_in": "r²SCAN+rVV10", "starting_structure": "a calculated one from the Alexandria database"}, "values": {"sites": {"Ag": {"Vzz_1e21_V_per_m2": -7.75, "asymmetry": 0.08}, "Au": {"Vzz_1e21_V_per_m2": 20.0, "asymmetry": 0.07, "Vzz_axis": "at 89° to its shortest bond (to Te)", "isotope": "197Au", "quadrupole_coupling_size_MHz": 264, "highest_NQR_line_MHz": 132}, "Te": {"Vzz_1e21_V_per_m2": -25.1, "asymmetry": 0.03}}}, "ground_state": {"method": "r²SCAN+rVV10", "program": "dft", "energy_above_hull_meV_per_atom": 84, "magnetic_order": "none"}, "notes_on_the_results": {"notes": ["By Löwdin's projections in the DFT code, Au's d orbitals hold 9.66 electrons, and dxy + dx²−y² − (dxz + dyz)/2 − dz² is −0.22, with z along the axis of Vzz. These counts move charge from anions to cations, so they compare only between sites with like neighbours, and to about 0.03 electron. A positive imbalance makes Vzz more positive, but uneven p orbitals, which aren't counted, often outweigh it.", "The gradient at Au is less sure than the known error says. Those of linear gold(I) were 11 to 38% too small, and those of square-planar gold(III) up to 1.9 mm/s off, most of all where the measured one is near zero.", "At Ag and Te, a coarser mesh of k-points may change the gradient by up to a quarter, or by 0.04 × 10²¹ V/m² where it is small."]}, "run_times": {"this_property": ["r²SCAN+rVV10 single point with electric field gradients (5 atoms, 3,630 k-points): 64 s on 16 vCPUs (Intel Xeon).", "r²SCAN+rVV10 single point with electric field gradients on a coarser k-mesh as a check (5 atoms, 1,728 k-points): 2.0 min on 4 vCPUs (Intel Xeon).", "r²SCAN+rVV10 single point (5 atoms, 800 k-points): 9 s on 16 vCPUs (Intel Xeon).", "Together these used 27 vCPU-minutes."]}}